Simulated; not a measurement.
{"formula": "BaVS3", "space_group": "Cmc2_1", "property": "surface energy and band edges", "of": {"face": "(0 1 0)", "termination": "S, with Ba at 0.37 Å beneath it as cut"}, "method": {"name": "r²SCAN on a slab, with HSE06 for the band edges that are marked so", "program": "dft", "known_error": "Magnets with a gap are untested, and on ten faces of other crystals ionisation energies were on average 0.8 eV too low in r²SCAN and 0.4 eV off in HSE06, and up to 1.7 and 1.1 too low."}, "notes": ["The slab was started in the crystal's magnetic order, and no other was tried at the face.", "The moments are sizes, for each element's outermost atoms, however deep those lie. Each is within a sphere whose radius is about 0.4 of its atom's shortest bond, so a change in that bond at the face changes the value by that alone.", "The cut breaks 20.4 Ba–S (3.27 to 3.58 Å) bonds per nm², for the two new faces together.", "The slab's atoms weren't shaken in DFT, so any distortion that orders the orbitals at the face may have been missed. In our tests with a U on six faces whose ions have a choice of orbitals, shaking lowered two surface energies, by 12 and 23%.", "The slab is bare and stoichiometric. A learned potential (PET-OMat) chose its cut and starting positions, from which r²SCAN relaxed it, with its middle held. A reconstruction may have been missed.", "The remaining notes are on the crystal's structure and ground state.", "r²SCAN can choose the wrong magnetic order, or give one to a crystal that really has none."], "caution": "The crystal's structure or ground state is in some doubt; see the notes after the results.", "values": {"surface_energy_J_per_m2": 0.35, "ionisation_energy_eV": 3.98, "electron_affinity_eV": 3.28, "ionisation_energy_hse06_eV": 4.87, "electron_affinity_hse06_eV": 2.92, "gap_at_face_eV": 0.7, "tensile_surface_stress_averaged_over_directions_N_per_m": 0.4, "outer_atoms_move_out_from_slab_middle_A": {"S": 0.03}, "moment_within_spheres_of_topmost_atoms_μB": {"V": 0.89}, "their_moment_within_spheres_in_the_crystal_μB": {"V": 0.89}}, "structure": {"cell": {"a": 6.791, "b": 11.896, "c": 5.778}, "sites": [["Ba", "4a", 0, 0.1653, 0], ["V", "4a", 0, 0.4595, 0.3005], ["S", "4a", 0, 0.3039, 0.4879], ["S", "8b", 0.2332, 0.4354, 1.0026]], "relaxed_in": "r²SCAN", "starting_structure": "a measured one from the Crystallography Open Database", "slab": {"atoms": 60, "thickness_A": 17.8, "surface_cell": {"a": 5.78, "b": 13.58, "gamma": 90.0}}}, "ground_state": {"method": "r²SCAN", "program": "dft", "energy_above_hull_meV_per_atom": 15, "magnetic_order": "antiferromagnetic", "kind_of_order_is_decided_in_this_method": false}, "notes_on_the_results": {"notes": ["The remaining notes are on the crystal's structure and ground state.", "Its volume ends 7% larger than in the measured structure from which it began, which is beyond the usual error.", "The magnetic order is undecided, since the lowest states are too close to rank with confidence.", "The gap depends on the order: in r²SCAN and on the same k-points, another state, with a net moment of 1.0 μB per formula unit, has a gap that is 0.05 eV narrower.", "Without a U, the gap in r²SCAN of a compound with moments on an open d shell can be several times too narrow."]}, "run_times": {"this_property": ["The learned potential PET-OMat, first guess at the structure, which DFT may not use (20 atoms): 12 s on 4 vCPUs (AMD EPYC).", "The learned potential PET-OMat, screening and relaxations of candidate slabs, 5 runs: from 38 s (at most 96 atoms, 1 face) to 4.7 min (at most 96 atoms, 11 faces) on 16 vCPUs (AMD EPYC), summing to 9.6 min.", "r²SCAN relaxation in a fixed cell, 5 runs (spin-polarised, cell with vacuum): from 53 s (40 atoms, 8 k-points, 6 steps) to 10 min (60 atoms, 6 k-points, 18 steps) on 16 vCPUs (AMD EPYC), summing to 19 min.", "r²SCAN relaxation in a fixed cell (100 atoms, 15 k-points, spin-polarised, cell with vacuum, 12 steps): 16 min on 32 vCPUs (AMD EPYC).", "r²SCAN single point, 9 runs (spin-polarised): from 19 s (20 atoms, 75 k-points) to 18 min (100 atoms, 12 k-points, cell with vacuum) on 16 vCPUs (AMD EPYC), summing to 24 min.", "r²SCAN single point, 3 runs (35 k-points, spin-polarised, cell with vacuum): from 4.5 min (60 atoms) to 15 min (100 atoms) on 32 vCPUs, summing to 30 min.", "r²SCAN single point with band energies, 2 runs (spin-polarised): 14 s (20 atoms, 48 k-points, bands at 1 k-point) and 3.0 min (60 atoms, 15 k-points, bands at 18 k-points, cell with vacuum) on 16 vCPUs (AMD EPYC).", "r²SCAN single point with band energies (20 atoms, 18 k-points, bands at 1 k-point, spin-polarised): 26 s on 4 vCPUs (AMD EPYC).", "r²SCAN single point with band energies (100 atoms, 35 k-points, bands at 17 k-points, spin-polarised, cell with vacuum): 22 min on 32 vCPUs (Intel Xeon).", "HSE06 single point with band energies (20 atoms, 18 k-points, bands at 1 k-point, spin-polarised): 59 s on 16 vCPUs (AMD EPYC).", "HSE06 single point (40 atoms, 6 k-points, spin-polarised, cell with vacuum): 66 min on 16 vCPUs (AMD EPYC).", "Together these used 69 vCPU-hours.", "These runs were for 3 cuts of its faces together."]}}